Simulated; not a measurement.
{"material": "amorphous SiO₂/largely crystalline HfO₂ with an oxide layer of 75% Sr and 25% Zr", "family": "dipole layers between amorphous silica and largely crystalline hafnia", "design": {"dopant": "Sr", "codopant": "Zr", "share": 25}, "added_cations_1e14_per_cm2": {"Sr": 5.44, "Zr": 1.81}, "method": "Learned potentials made this structure. NEP89 quenched the two films, and PET-MAD relaxed them, and then, with every mass set to 25 u, melted the middle of the stack at 5000 K, held it at 3200 K for 4.5 ps, cooled it to 1400 K in 9 ps and then to 100 K, and relaxed it. r²SCAN at 500 eV (PAW, Γ point, dipole correction) then relaxed it for up to 12 steps, towards 0.12 eV/Å. Atoms tagged 0 stayed where the potentials put them, and those tagged 2 moved as one body. The undoped stacks' and crystalline oxides' values were calculated beforehand in the DFT code, with the same PAW files. A threshold shift is the vacuum step of a blank, which is the same stack with a layer of HfO₂, less this stack's.", "check_against_measurements": "This method missed its check: for six elements, differences between mean shifts were 0.32 V off, where 0.25 was allowed and predicting no change gives 0.44. That supports a large change's direction, and not its size. The other quantities are unchecked. Measured with Sr alone, in other stacks: the most negative of five caps of unknown dose (Kirsch et al., Applied Physics Letters, 2008), whose shifts were 0.25 to 0.6 V in size (Sivasubramani et al., VLSI Symposium 2007). No measured shift was compared for Zr.", "limits": "There is no silicon channel, gate metal or fixed charge, and the layer was put at the interface by hand. The potentials have no explicit long-range electrostatics. PET-MAD's energies favour large dipoles more than r²SCAN's do, so it probably exaggerates differences between layers. The slab's free faces can set its gap. The melt's height is fixed by an assumed volume for each oxide, which the added thickness mostly repeats.", "note": "This is one small glass. Its step scatters from glass to glass by 0.6 to 1.2 V, depending on the layer, so only the mean of many is a prediction. A state's shares are as the DFT code divides it among the atoms, and another division would give other shares.", "zero_of_the_shifts": "The blank only adds HfO₂ to HfO₂, which should shift nothing, yet its vacuum step lies 0.26 ± 0.05 V from that of the stack with no layer, for an unknown cause. So the zero of these shifts is unsure by about that much, and those from the blank were mostly more negative than the measured ones.", "threshold_shift_of_all_cells_V": {"mean": -1.057, "standard_error": 0.075, "cells": 128, "mean_from_the_stack_with_no_layer": -0.793}, "r2SCAN": {"vacuum_step_hafnia_less_silica_eV": 0.111, "slab_gap_eV": 3.693, "highest_filled_state_shares": {"Si": 0.0, "O": 0.93, "Hf": 0.07, "Sr": 0.0, "Zr": 0.0}, "lowest_empty_state_shares": {"Si": 0.23, "O": 0.69, "Hf": 0.05, "Sr": 0.02, "Zr": 0.01}, "threshold_shift_V": -1.529, "largest_force_left_eV_per_angstrom": 0.085, "dopants": {"Sr": {"effective_coordination_number": 5.96, "oxygen_bond_angstrom": 2.55, "share_of_its_oxygens_on_Si": 0.4, "share_of_its_oxygens_on_Hf": 0.67}, "Zr": {"effective_coordination_number": 5.54, "oxygen_bond_angstrom": 2.082, "share_of_its_oxygens_on_Si": 0.25, "share_of_its_oxygens_on_Hf": 0.75}}, "Si_O_Si_bridges": 43, "oxygens_on_one_Si": 10, "O_O_bonds": 0}, "structure_from_the_learned_potentials": {"cell_angstrom": [10.5, 10.5, 29.0], "elements": "Si O O Si Si Si Si O O Si Si O Si O O O O O O Si O O Si O O O O Si O Si O Si O O O O O O Si O O O Si O Si O Si Si O Si O Si Si O O Si O O O O O O O Si O Si O O O O O O O O O Hf Hf Hf O O O Hf O Hf O Hf O Hf Hf Hf O O O Hf O O Hf Hf O O Hf Hf O O O Hf O O Hf O O Hf O O O O O Hf Hf O O Hf O O Hf O O Hf Hf O O O O O O O O O O O Hf O O O Sr Zr Sr O O Zr O O O O O Sr O Sr Sr O O Sr", "tags": "000110000011010101110110011001011111011101001111100011011110010010101010121212222212222122112112112121211122111211212122112212222111211211211122111111111111111111", "positions_angstrom": [[0.76, 0.581, 5.876], [4.452, 4.374, 8.041], [8.65, 3.185, 6.765], [3.369, 3.664, 12.048], [9.613, 4.876, 10.468], [4.683, 7.5, 6.575], [5.706, 1.906, 5.968], [0.191, 9.733, 6.582], [2.17, 0.05, 5.223], [8.631, 1.666, 6.176], [7.306, 6.426, 10.985], [4.19, 7.946, 10.487], [9.533, 9.768, 7.725], [0.945, 9.988, 17.037], [4.379, 6.017, 5.962], [10.414, 4.162, 11.708], [1.183, 1.844, 6.801], [1.611, 0.303, 10.685], [8.07, 4.99, 10.923], [7.297, 2.642, 14.294], [5.341, 3.475, 5.703], [5.526, 10.045, 9.381], [5.722, 4.992, 13.327], [3.704, 10.429, 7.478], [3.813, 7.754, 7.931], [4.027, 10.282, 11.619], [10.27, 6.384, 10.362], [9.352, 4.511, 7.368], [2.787, 3.875, 6.065], [0.687, 4.911, 12.972], [4.206, 8.718, 5.585], [10.328, 0.014, 15.908], [10.164, 9.921, 9.198], [4.921, 5.815, 14.43], [6.762, 1.498, 13.318], [8.713, 4.795, 16.381], [7.197, 1.58, 5.425], [6.237, 8.965, 11.808], [3.214, 4.417, 9.107], [6.075, 6.06, 12.036], [8.646, 0.603, 7.418], [3.762, 3.994, 10.534], [1.56, 3.396, 7.012], [2.054, 3.38, 8.557], [3.122, 7.49, 9.339], [2.268, 4.701, 12.628], [10.013, 7.308, 11.668], [3.065, 0.93, 10.977], [1.81, 8.414, 9.512], [7.62, 7.162, 7.724], [9.89, 1.242, 5.182], [4.726, 0.668, 8.508], [5.099, 9.306, 10.783], [2.884, 2.106, 12.078], [8.622, 8.436, 7.721], [0.829, 9.484, 10.206], [7.159, 6.898, 9.375], [3.8, 1.428, 9.616], [4.732, 3.764, 12.869], [9.582, 4.357, 8.964], [0.354, 4.46, 6.733], [0.116, 8.795, 11.511], [4.675, 0.869, 5.248], [4.265, 4.461, 6.417], [6.508, 2.356, 15.737], [3.661, 10.243, 5.853], [2.666, 5.936, 9.343], [8.454, 5.859, 7.14], [0.196, 6.51, 12.923], [5.608, 1.663, 7.585], [7.047, 4.202, 13.817], [6.298, 7.531, 6.837], [1.078, 3.469, 17.583], [6.622, 1.65, 23.815], [4.978, 8.897, 20.059], [5.184, 1.649, 22.29], [4.454, 6.888, 19.256], [10.44, 5.144, 22.285], [6.296, 10.398, 22.003], [9.067, 5.143, 23.754], [3.77, 6.904, 21.81], [10.434, 1.648, 22.286], [8.125, 5.158, 19.421], [5.182, 8.65, 22.295], [3.768, 10.402, 21.807], [7.77, 10.397, 23.387], [9.029, 3.388, 21.802], [5.019, 3.466, 19.308], [7.772, 6.896, 23.388], [7.773, 3.393, 23.385], [7.387, 6.996, 16.294], [1.63, 7.096, 16.959], [3.811, 8.654, 23.767], [8.65, 3.202, 19.651], [1.969, 1.21, 19.392], [9.022, 6.898, 21.803], [3.424, 10.383, 19.639], [6.777, 10.114, 19.832], [1.37, 8.649, 23.815], [9.747, 6.877, 18.167], [2.52, 6.898, 23.392], [7.45, 1.518, 17.302], [6.305, 3.397, 21.994], [10.413, 2.269, 20.11], [6.284, 9.359, 15.12], [7.143, 5.402, 17.584], [1.056, 3.396, 21.994], [6.628, 5.144, 23.815], [2.212, 1.654, 17.133], [0.498, 4.551, 14.524], [5.154, 5.022, 17.752], [2.521, 3.396, 23.389], [6.519, 7.013, 18.768], [3.517, 0.102, 17.602], [1.049, 6.898, 22.001], [0.353, 5.082, 20.088], [1.047, 10.399, 22.001], [1.047, 6.95, 19.029], [2.517, 10.4, 23.391], [9.063, 8.648, 23.758], [0.587, 1.488, 15.736], [8.44, 7.328, 19.733], [3.812, 1.649, 23.764], [3.778, 3.395, 21.806], [1.518, 3.49, 19.567], [6.297, 6.899, 22.004], [1.376, 5.146, 23.815], [10.434, 8.649, 22.287], [5.188, 5.146, 22.291], [9.166, 2.618, 17.77], [10.024, 9.455, 14.755], [2.733, 5.746, 19.108], [9.019, 10.399, 21.801], [5.14, 5.186, 20.265], [7.914, 1.262, 19.6], [6.623, 8.648, 23.818], [5.047, 1.417, 20.111], [6.796, 3.206, 18.419], [1.37, 1.652, 23.816], [2.517, 8.554, 19.176], [2.724, 8.797, 16.806], [7.508, 8.654, 20.886], [3.816, 5.147, 23.76], [9.062, 1.643, 23.76], [7.97, 9.936, 13.348], [10.02, 3.403, 15.999], [3.265, 4.91, 16.324], [6.168, 0.086, 17.836], [8.899, 0.271, 16.666], [6.459, 8.601, 16.967], [8.864, 2.459, 14.646], [7.993, 9.027, 18.505], [3.287, 2.468, 15.805], [3.308, 3.084, 18.513], [3.235, 9.248, 15.016], [9.843, 7.018, 15.765], [10.372, 8.316, 20.171], [4.774, 8.032, 13.658], [10.11, 10.482, 19.136], [8.387, 7.414, 11.822], [4.502, 7.841, 17.355], [4.667, 0.896, 14.645]]}, "structure_after_r2SCAN": {"cell_angstrom": [10.5, 10.5, 29.0], "elements": "Si O O Si Si Si Si O O Si Si O Si O O O O O O Si O O Si O O O O Si O Si O Si O O O O O O Si O O O Si O Si O Si Si O Si O Si Si O O Si O O O O O O O Si O Si O O O O O O O O O Hf Hf Hf O O O Hf O Hf O Hf O Hf Hf Hf O O O Hf O O Hf Hf O O Hf Hf O O O Hf O O Hf O O Hf O O O O O Hf Hf O O Hf O O Hf O O Hf Hf O O O O O O O O O O O Hf O O O Sr Zr Sr O O Zr O O O O O Sr O Sr Sr O O Sr", "tags": "000110000011010101110110011001011111011101001111100011011110010010101010121212222212222122112112112121211122111211212122112212222111211211211122111111111111111111", "positions_angstrom": [[0.76, 0.581, 5.876], [4.452, 4.374, 8.041], [8.65, 3.185, 6.765], [3.473, 3.644, 12.001], [9.645, 4.939, 10.434], [4.683, 7.5, 6.575], [5.706, 1.906, 5.968], [0.191, 9.733, 6.582], [2.17, 0.05, 5.223], [8.631, 1.666, 6.176], [7.34, 6.502, 10.962], [4.154, 7.954, 10.469], [9.533, 9.768, 7.725], [1.023, 9.974, 16.696], [4.379, 6.017, 5.962], [10.522, 4.233, 11.617], [1.183, 1.844, 6.801], [1.696, 0.292, 10.663], [8.117, 5.065, 10.9], [7.442, 2.643, 13.929], [5.341, 3.475, 5.703], [5.542, 10.015, 9.307], [5.822, 4.975, 13.196], [3.704, 10.429, 7.478], [3.813, 7.754, 7.931], [4.16, 10.295, 11.586], [10.267, 6.455, 10.264], [9.352, 4.511, 7.368], [2.787, 3.875, 6.065], [0.84, 4.981, 12.84], [4.206, 8.718, 5.585], [10.456, 0.019, 15.538], [10.203, 9.988, 9.165], [5.034, 5.766, 14.319], [6.882, 1.533, 12.928], [8.801, 4.784, 16.028], [7.197, 1.58, 5.425], [6.338, 8.831, 11.618], [3.218, 4.413, 9.102], [6.08, 6.083, 11.93], [8.646, 0.603, 7.418], [3.83, 3.955, 10.479], [1.56, 3.396, 7.012], [2.054, 3.38, 8.557], [3.103, 7.481, 9.326], [2.413, 4.749, 12.511], [10.072, 7.359, 11.594], [3.142, 0.914, 10.979], [1.795, 8.416, 9.443], [7.62, 7.162, 7.724], [9.89, 1.242, 5.182], [4.726, 0.668, 8.508], [5.143, 9.266, 10.706], [2.957, 2.096, 12.066], [8.622, 8.436, 7.721], [0.869, 9.517, 10.159], [7.177, 6.933, 9.345], [3.834, 1.438, 9.608], [4.855, 3.719, 12.772], [9.582, 4.357, 8.964], [0.354, 4.46, 6.733], [0.128, 8.854, 11.441], [4.675, 0.869, 5.248], [4.265, 4.461, 6.417], [6.644, 2.343, 15.357], [3.661, 10.243, 5.853], [2.656, 5.926, 9.343], [8.454, 5.859, 7.14], [0.378, 6.58, 12.777], [5.608, 1.663, 7.585], [7.202, 4.228, 13.54], [6.298, 7.531, 6.837], [1.195, 3.514, 17.203], [6.787, 1.745, 23.381], [5.142, 8.986, 19.645], [5.349, 1.744, 21.856], [4.564, 6.981, 18.864], [10.604, 5.239, 21.851], [6.461, 10.493, 21.569], [9.232, 5.238, 23.32], [3.935, 6.999, 21.376], [10.599, 1.743, 21.852], [8.241, 5.24, 19.016], [5.346, 8.745, 21.861], [3.933, 10.497, 21.373], [7.934, 10.492, 22.953], [9.193, 3.484, 21.368], [5.152, 3.568, 18.882], [7.937, 6.991, 22.954], [7.937, 3.488, 22.951], [7.52, 7.057, 15.884], [1.768, 7.128, 16.586], [3.976, 8.749, 23.333], [8.777, 3.291, 19.262], [2.138, 1.293, 19.001], [9.187, 6.994, 21.369], [3.6, 10.473, 19.223], [6.928, 10.2, 19.452], [1.535, 8.744, 23.38], [9.88, 6.932, 17.788], [2.684, 6.994, 22.958], [7.571, 1.55, 16.942], [6.47, 3.492, 21.56], [10.556, 2.346, 19.699], [6.381, 9.432, 14.804], [7.249, 5.464, 17.177], [1.22, 3.491, 21.56], [6.792, 5.24, 23.381], [2.352, 1.724, 16.735], [0.669, 4.652, 14.386], [5.274, 5.068, 17.344], [2.686, 3.491, 22.955], [6.643, 7.106, 18.345], [3.634, 0.166, 17.176], [1.213, 6.993, 21.567], [0.484, 5.148, 19.667], [1.211, 10.494, 21.567], [1.178, 7.01, 18.644], [2.682, 10.495, 22.957], [9.228, 8.744, 23.324], [0.719, 1.49, 15.372], [8.566, 7.401, 19.339], [3.977, 1.744, 23.33], [3.942, 3.49, 21.372], [1.669, 3.546, 19.182], [6.462, 6.994, 21.57], [1.54, 5.241, 23.381], [10.598, 8.744, 21.853], [5.353, 5.241, 21.857], [9.311, 2.598, 17.412], [10.184, 9.457, 14.38], [2.869, 5.795, 18.717], [9.183, 10.494, 21.367], [5.291, 5.285, 19.837], [8.034, 1.358, 19.22], [6.788, 8.743, 23.384], [5.183, 1.499, 19.675], [6.942, 3.284, 18.011], [1.535, 1.747, 23.382], [2.707, 8.594, 18.779], [2.832, 8.846, 16.436], [7.66, 8.739, 20.504], [3.981, 5.242, 23.326], [9.227, 1.738, 23.326], [8.091, 9.973, 13.116], [10.116, 3.39, 15.686], [3.289, 4.969, 16.035], [6.281, 0.137, 17.472], [8.988, 0.311, 16.211], [6.613, 8.652, 16.639], [9.017, 2.471, 14.243], [8.154, 9.114, 18.12], [3.387, 2.531, 15.39], [3.446, 3.157, 18.086], [3.28, 9.291, 14.634], [9.985, 7.03, 15.422], [10.527, 8.403, 19.748], [4.901, 7.974, 13.542], [10.245, 10.574, 18.761], [8.458, 7.431, 11.827], [4.63, 7.902, 16.929], [4.788, 0.91, 14.308]]}, "run_times": ["melt and quench of 2 cells with the learned potential PET-MAD, 64 runs (162 atoms): 3,407 to 6,170 s each on 4 vCPUs (AMD EPYC).", "r²SCAN relaxation, 128 runs (162 atoms): 111 to 1,262 s each on 16 vCPUs (AMD EPYC, Intel Xeon).", "HSE06 single point, 4 runs (162 atoms): 439 to 702 s each on 16 vCPUs (AMD EPYC)."]}